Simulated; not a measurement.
{"formula": "Bi2FeF8", "space_group": "C2/m", "property": "Bader charges", "method": {"name": "r²SCAN+U+rVV10 (U = 2.5 eV on Fe), with Bader's analysis of the density", "program": "our DFT code", "known_error": "In our tests on over 100 crystals, our DFT code's and VASP's mean charges of an element differed by 0.01 e in the median, and by about 0.3 e at most, in perchlorates, where our DFT code's match a calculation with all the electrons."}, "notes": ["A Bader charge is not an oxidation state: in a salt it's usually smaller, and in an alloy it also counts how the atoms share the space.", "Our own script averages the atoms' charges, and gives any maximum of the density on a bond between two like atoms of a non-metal or metalloid to those atoms.", "The values leave out spin–orbit coupling.", "The remaining notes are on the crystal's structure and ground state.", "In our tests on five chlorides and bromides, the gap in r²SCAN with a U was up to 1.5 eV too narrow. We have tested no fluoride, whose gap may be several eV too narrow.", "With spin–orbit coupling a gap in r²SCAN+U+rVV10 is usually too narrow, so it needn't be nearer the real one than the gap without.", "r²SCAN+U+rVV10 can choose the wrong magnetic order, or give one to a crystal that really has none."], "caution": "The crystal's structure or ground state is in some doubt; see the notes after the results.", "structure": {"cell": {"a": 13.512, "b": 3.991, "c": 5.222, "beta": 111.87}, "sites": [["Bi", "4i", 0.3396, 0, 0.3418], ["Fe", "2a", 0, 0, 0], ["F", "4i", 0.0932, 0, 0.4172], ["F", "4i", 0.1501, 0, 0.947], ["F", "4i", 0.2883, 0, 0.7027], ["F", "4i", 0.4911, 0, 0.2335]], "relaxed_in": "r²SCAN+U+rVV10 (U = 2.5 eV on Fe)", "starting_structure": "a calculated one from the Alexandria database"}, "values": {"mean_charges_e": {"Bi": 2.29, "Fe": 1.64, "F": -0.78}, "mean_basin_volumes_Å3": {"Bi": 15.2, "Fe": 9.7, "F": 11.3}}, "ground_state": {"method": "r²SCAN+U+rVV10", "program": "our DFT code", "energy_above_hull_meV_per_atom": 50, "magnetic_order": "antiferromagnetic"}, "notes_on_the_results": {"notes": ["The remaining notes are on the crystal's structure and ground state.", "The crystal's relaxation moved far from the starting structure.", "The crystal's strongest bonds, judged by their lengths, formed layers before its relaxation, and now form a three-dimensional network.", "Another structure of this formula, one built by analogy with a form of FeSb₂F₈, in space group C2/m too but with its atoms arranged differently, lies 12 meV per atom below the crystal.", "Against the structure on which the magnetic orders were first compared, the lowest one's relaxation strains the crystal by up to 2.6% and shifts atoms by up to 0.08 Å."]}, "run_times": {"this_property": ["Our DFT code, r²SCAN+U+rVV10 single point with Bader charges (22 atoms, 168 k-points, spin-polarised): 43 s on 16 vCPUs (AMD EPYC)."]}}